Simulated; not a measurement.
{"series": "X–H + H′₂ → X–H′ + HH′ (X is the site's own atom), at the dangling bond that H194 leaves in a stack of amorphous HfO₂ on monolayer MoS₂, and in stacks of the same bonding, by the sheet's metal", "what_changes": "the sheet's metal", "about": "These values are gathered from the members' own records, and the series may have further members that aren't given here. A pair of members is compared in the methods that have both. The methods disagree on it if two put it in opposite orders, each by more than any stated margin, and it's otherwise too close to tell if one is within that margin. Signs are counted likewise. A percentage is null where the mean size is within the margin. Agreement between methods doesn't show that they're right.", "quantities": [{"quantity": "the barrier from the start, in eV", "methods_and_checks": ["Plane-wave PAW DFT, with waves that fade out about a cutoff of 510 eV and end at 561, the one k-point (¼, ¼, ¼) and 0.01 eV of Gaussian smearing. A learned potential proposed each route, and r²SCAN and HSE06 each relaxed its ends and its elastic band, unless a member's note says otherwise. The other hybrids are single points on HSE06's path, and the other functionals on r²SCAN's. Each member has its own lowest route, so the partner atoms can differ, as well as what the series changes. A route has a start and an end. Each is this route's own local minimum, with the reactants or the products side by side, and their lowest form can lie well under it. In this stack r²SCAN has rVV10 and HSE06 has D3(BJ), and the others have no dispersion. Against 10 measured activation energies of H₂'s reaction with dangling bonds and of the H's loss, with zero-point terms, HSE06 was 0.35 eV off on average (16% of their size). That missed our marks, but beat predicting no change between like cases. The others' mean misses were: HISS 0.36 eV (17%), r²SCAN 0.39 eV (18%). At the Si and Ge of a channel, its barriers counted from H₂ in the gas were on average 0.33 eV too low (21%), and its energies to free an H atom 0.48 eV too high (18%). Some of the measured barriers count from H₂ dissolved in the oxide, which could move that first error by 0.1 eV (6%) either way. Those are all in Si, SiGe, SiC or SiO₂, and no other material's, passivant's or step's energy was checked."], "members": [{"member": "Mo: a dangling bond on O, backed by one Hf, with monolayer MoS₂", "note": "In HSE06 the path passes a well of at least 0.32 eV, so it is more than one step, and only one of its tops was climbed. In r²SCAN the path passes a well of at least 0.60 eV, so it is more than one step, and only one of its tops was climbed.", "HSE06": 1.18, "HISS": 1.33, "r²SCAN": 1.19, "RPBE": 1.19}, {"member": "W: a dangling bond on O, backed by one Hf, with monolayer WS₂", "note": "In r²SCAN the path passes a well of at least 0.38 eV, so it is more than one step, and only one of its tops was climbed.", "HSE06": 1.63, "HISS": 1.82, "r²SCAN": 1.59, "RPBE": 1.6}], "agreement": {"margin": 0.05, "all methods": {"on_each_member's_sign": {"agree": 2, "disagree": 0}, "on_each_pair's_order": {"agree": 1, "disagree": 0}}, "HISS against HSE06": {"on_each_member's_sign": {"agree": 2, "disagree": 0}, "on_each_pair's_order": {"agree": 1, "disagree": 0}, "mean_difference": 0.17, "mean_absolute_difference_as_percent_of_the_mean_size": 12.1, "mean_absolute_difference_in_changes_between_members_as_percent_of_their_mean_size": 8.9}, "r²SCAN against HSE06": {"on_each_member's_sign": {"agree": 2, "disagree": 0}, "on_each_pair's_order": {"agree": 1, "disagree": 0}, "mean_difference": -0.015, "mean_absolute_difference_as_percent_of_the_mean_size": 1.8, "mean_absolute_difference_in_changes_between_members_as_percent_of_their_mean_size": 11.1}, "RPBE against HSE06": {"on_each_member's_sign": {"agree": 2, "disagree": 0}, "on_each_pair's_order": {"agree": 1, "disagree": 0}, "mean_difference": -0.01, "mean_absolute_difference_as_percent_of_the_mean_size": 1.4, "mean_absolute_difference_in_changes_between_members_as_percent_of_their_mean_size": 8.9}}}, {"quantity": "the reverse barrier, in eV", "methods_and_checks": ["Plane-wave PAW DFT, with waves that fade out about a cutoff of 510 eV and end at 561, the one k-point (¼, ¼, ¼) and 0.01 eV of Gaussian smearing. A learned potential proposed each route, and r²SCAN and HSE06 each relaxed its ends and its elastic band, unless a member's note says otherwise. The other hybrids are single points on HSE06's path, and the other functionals on r²SCAN's. Each member has its own lowest route, so the partner atoms can differ, as well as what the series changes. A route has a start and an end. Each is this route's own local minimum, with the reactants or the products side by side, and their lowest form can lie well under it. In this stack r²SCAN has rVV10 and HSE06 has D3(BJ), and the others have no dispersion. Against 10 measured activation energies of H₂'s reaction with dangling bonds and of the H's loss, with zero-point terms, HSE06 was 0.35 eV off on average (16% of their size). That missed our marks, but beat predicting no change between like cases. The others' mean misses were: HISS 0.36 eV (17%), r²SCAN 0.39 eV (18%). At the Si and Ge of a channel, its barriers counted from H₂ in the gas were on average 0.33 eV too low (21%), and its energies to free an H atom 0.48 eV too high (18%). Some of the measured barriers count from H₂ dissolved in the oxide, which could move that first error by 0.1 eV (6%) either way. Those are all in Si, SiGe, SiC or SiO₂, and no other material's, passivant's or step's energy was checked."], "members": [{"member": "Mo: a dangling bond on O, backed by one Hf, with monolayer MoS₂", "note": "In HSE06 the path passes a well of at least 0.32 eV, so it is more than one step, and only one of its tops was climbed. In r²SCAN the path passes a well of at least 0.60 eV, so it is more than one step, and only one of its tops was climbed.", "HSE06": 1.18, "HISS": 1.33, "r²SCAN": 1.19, "RPBE": 1.18}, {"member": "W: a dangling bond on O, backed by one Hf, with monolayer WS₂", "note": "In r²SCAN the path passes a well of at least 0.38 eV, so it is more than one step, and only one of its tops was climbed.", "HSE06": 1.56, "HISS": 1.75, "r²SCAN": 1.53, "RPBE": 1.52}], "agreement": {"margin": 0.05, "all methods": {"on_each_member's_sign": {"agree": 2, "disagree": 0}, "on_each_pair's_order": {"agree": 1, "disagree": 0}}, "HISS against HSE06": {"on_each_member's_sign": {"agree": 2, "disagree": 0}, "on_each_pair's_order": {"agree": 1, "disagree": 0}, "mean_difference": 0.17, "mean_absolute_difference_as_percent_of_the_mean_size": 12.4, "mean_absolute_difference_in_changes_between_members_as_percent_of_their_mean_size": 10.5}, "r²SCAN against HSE06": {"on_each_member's_sign": {"agree": 2, "disagree": 0}, "on_each_pair's_order": {"agree": 1, "disagree": 0}, "mean_difference": -0.01, "mean_absolute_difference_as_percent_of_the_mean_size": 1.5, "mean_absolute_difference_in_changes_between_members_as_percent_of_their_mean_size": 10.5}, "RPBE against HSE06": {"on_each_member's_sign": {"agree": 2, "disagree": 0}, "on_each_pair's_order": {"agree": 1, "disagree": 0}, "mean_difference": -0.02, "mean_absolute_difference_as_percent_of_the_mean_size": 1.5, "mean_absolute_difference_in_changes_between_members_as_percent_of_their_mean_size": 10.5}}}, {"quantity": "the reaction energy, in eV", "methods_and_checks": ["Plane-wave PAW DFT, with waves that fade out about a cutoff of 510 eV and end at 561, the one k-point (¼, ¼, ¼) and 0.01 eV of Gaussian smearing. A learned potential proposed each route, and r²SCAN and HSE06 each relaxed its ends and its elastic band, unless a member's note says otherwise. The other hybrids are single points on HSE06's path, and the other functionals on r²SCAN's. Each member has its own lowest route, so the partner atoms can differ, as well as what the series changes. A route has a start and an end. Each is this route's own local minimum, with the reactants or the products side by side, and their lowest form can lie well under it. In this stack r²SCAN has rVV10 and HSE06 has D3(BJ), and the others have no dispersion. Against 10 measured activation energies of H₂'s reaction with dangling bonds and of the H's loss, with zero-point terms, HSE06 was 0.35 eV off on average (16% of their size). That missed our marks, but beat predicting no change between like cases. The others' mean misses were: HISS 0.36 eV (17%), r²SCAN 0.39 eV (18%). At the Si and Ge of a channel, its barriers counted from H₂ in the gas were on average 0.33 eV too low (21%), and its energies to free an H atom 0.48 eV too high (18%). Some of the measured barriers count from H₂ dissolved in the oxide, which could move that first error by 0.1 eV (6%) either way. Those are all in Si, SiGe, SiC or SiO₂, and no other material's, passivant's or step's energy was checked."], "members": [{"member": "Mo: a dangling bond on O, backed by one Hf, with monolayer MoS₂", "note": "In HSE06 the path passes a well of at least 0.32 eV, so it is more than one step, and only one of its tops was climbed. In r²SCAN the path passes a well of at least 0.60 eV, so it is more than one step, and only one of its tops was climbed.", "HSE06": 0.0, "HISS": 0.0, "r²SCAN": 0.0, "RPBE": 0.0}, {"member": "W: a dangling bond on O, backed by one Hf, with monolayer WS₂", "note": "In r²SCAN the path passes a well of at least 0.38 eV, so it is more than one step, and only one of its tops was climbed.", "HSE06": 0.07, "HISS": 0.07, "r²SCAN": 0.07, "RPBE": 0.08}], "agreement": {"margin": 0.05, "all methods": {"on_each_member's_sign": {"agree": 1, "disagree": 0, "too_close_to_tell": 1}, "on_each_pair's_order": {"agree": 1, "disagree": 0}}, "HISS against HSE06": {"on_each_member's_sign": {"agree": 1, "disagree": 0, "too_close_to_tell": 1}, "on_each_pair's_order": {"agree": 1, "disagree": 0}, "mean_difference": 0.0, "mean_absolute_difference_as_percent_of_the_mean_size": null, "mean_absolute_difference_in_changes_between_members_as_percent_of_their_mean_size": 0.0}, "r²SCAN against HSE06": {"on_each_member's_sign": {"agree": 1, "disagree": 0, "too_close_to_tell": 1}, "on_each_pair's_order": {"agree": 1, "disagree": 0}, "mean_difference": 0.0, "mean_absolute_difference_as_percent_of_the_mean_size": null, "mean_absolute_difference_in_changes_between_members_as_percent_of_their_mean_size": 0.0}, "RPBE against HSE06": {"on_each_member's_sign": {"agree": 1, "disagree": 0, "too_close_to_tell": 1}, "on_each_pair's_order": {"agree": 1, "disagree": 0}, "mean_difference": 0.005, "mean_absolute_difference_as_percent_of_the_mean_size": null, "mean_absolute_difference_in_changes_between_members_as_percent_of_their_mean_size": 14.3}}}, {"quantity": "the top's height over the separated reactants, with the site neutral, any molecule in the gas and any carrier at the band edge of the material that each member names, in eV", "methods_and_checks": ["Plane-wave PAW DFT, with waves that fade out about a cutoff of 510 eV and end at 561, the one k-point (¼, ¼, ¼) and 0.01 eV of Gaussian smearing. A learned potential proposed each route, and r²SCAN and HSE06 each relaxed its ends and its elastic band, unless a member's note says otherwise. The other hybrids are single points on HSE06's path, and the other functionals on r²SCAN's. Each member has its own lowest route, so the partner atoms can differ, as well as what the series changes. A route has a start and an end. Each is this route's own local minimum, with the reactants or the products side by side, and their lowest form can lie well under it. In this stack r²SCAN has rVV10 and HSE06 has D3(BJ), and the others have no dispersion. Against 10 measured activation energies of H₂'s reaction with dangling bonds and of the H's loss, with zero-point terms, HSE06 was 0.35 eV off on average (16% of their size). That missed our marks, but beat predicting no change between like cases. The others' mean misses were: HISS 0.36 eV (17%), r²SCAN 0.39 eV (18%). At the Si and Ge of a channel, its barriers counted from H₂ in the gas were on average 0.33 eV too low (21%), and its energies to free an H atom 0.48 eV too high (18%). Some of the measured barriers count from H₂ dissolved in the oxide, which could move that first error by 0.1 eV (6%) either way. Those are all in Si, SiGe, SiC or SiO₂, and no other material's, passivant's or step's energy was checked."], "members": [{"member": "Mo: a dangling bond on O, backed by one Hf, with monolayer MoS₂", "note": "In HSE06 the path passes a well of at least 0.32 eV, so it is more than one step, and only one of its tops was climbed. In r²SCAN the path passes a well of at least 0.60 eV, so it is more than one step, and only one of its tops was climbed.", "HSE06": 1.38, "HISS": 1.71, "r²SCAN": 1.46, "RPBE": 1.98}, {"member": "W: a dangling bond on O, backed by one Hf, with monolayer WS₂", "note": "In r²SCAN the path passes a well of at least 0.38 eV, so it is more than one step, and only one of its tops was climbed.", "HSE06": 1.56, "HISS": 1.95, "r²SCAN": 1.56, "RPBE": 2.03}], "agreement": {"margin": 0.05, "all methods": {"on_each_member's_sign": {"agree": 2, "disagree": 0}, "on_each_pair's_order": {"agree": 0, "disagree": 0, "too_close_to_tell": 1}}, "HISS against HSE06": {"on_each_member's_sign": {"agree": 2, "disagree": 0}, "on_each_pair's_order": {"agree": 1, "disagree": 0}, "mean_difference": 0.36, "mean_absolute_difference_as_percent_of_the_mean_size": 24.5, "mean_absolute_difference_in_changes_between_members_as_percent_of_their_mean_size": 33.3}, "r²SCAN against HSE06": {"on_each_member's_sign": {"agree": 2, "disagree": 0}, "on_each_pair's_order": {"agree": 1, "disagree": 0}, "mean_difference": 0.04, "mean_absolute_difference_as_percent_of_the_mean_size": 2.7, "mean_absolute_difference_in_changes_between_members_as_percent_of_their_mean_size": 44.4}, "RPBE against HSE06": {"on_each_member's_sign": {"agree": 2, "disagree": 0}, "on_each_pair's_order": {"agree": 0, "disagree": 0, "too_close_to_tell": 1}, "mean_difference": 0.535, "mean_absolute_difference_as_percent_of_the_mean_size": 36.4, "mean_absolute_difference_in_changes_between_members_as_percent_of_their_mean_size": 72.2}}}]}